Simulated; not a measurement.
{"material": "amorphous SiO₂/largely crystalline HfO₂ with an oxide layer of 75% Dy and 25% Sm", "family": "dipole layers between amorphous silica and largely crystalline hafnia", "design": {"dopant": "Dy", "codopant": "Sm", "share": 25}, "added_cations_1e14_per_cm2": {"Dy": 5.44, "Sm": 1.81}, "method": "Learned potentials made this structure. NEP89 quenched the two films, and PET-MAD relaxed them, and then, with every mass set to 25 u, melted the middle of the stack at 5000 K, held it at 3200 K for 4.5 ps, cooled it to 1400 K in 9 ps and then to 100 K, and relaxed it. r²SCAN in our DFT code at 500 eV (PAW, Γ point, dipole correction) then relaxed it for up to 12 steps, towards 0.12 eV/Å. Atoms tagged 0 stayed where the potentials put them, and those tagged 2 moved as one body. The undoped stacks' and crystalline oxides' values were calculated beforehand in our DFT code, with the same PAW files. A threshold shift is the vacuum step of a blank, which is the same stack with a layer of HfO₂, less this stack's. The learned potential is poor for open 4f shells, so it melted Y in place of Dy, and only the DFT relaxation tells the two apart. There Dy is trivalent, with its 4f electrons held in the core, so their levels are left out of the gap. The learned potential is poor for open 4f shells, so it melted Y in place of Sm, and only the DFT relaxation tells the two apart. There Sm is trivalent, with its 4f electrons held in the core, so their levels are left out of the gap.", "check_against_measurements": "This method missed its check: for six elements, differences between mean shifts were 0.32 V off, where 0.25 was allowed and predicting no change gives 0.44. That supports a large change's direction, and not its size. The other quantities are unchecked. Measured with Dy alone, in other stacks: about −0.25 V from a 1 nm cap, of which an unknown share reached the interface (Van Elshocht et al., Journal of Vacuum Science and Technology B 27, 209, 2009). No measured shift was compared for Sm.", "limits": "There is no silicon channel, gate metal or fixed charge, and the layer was put at the interface by hand. The potentials have no explicit long-range electrostatics. PET-MAD's energies favour large dipoles more than r²SCAN's do, so it probably exaggerates differences between layers. The slab's free faces can set its gap. The melt's height is fixed by an assumed volume for each oxide, which the added thickness mostly repeats.", "note": "This is one small glass. Its step scatters from glass to glass by 0.6 to 1.2 V, depending on the layer, so only the mean of many is a prediction. A state's shares are as our DFT code divides it among the atoms, and another division would give other shares.", "caution": "Some of these results are doubtful; see the notes after them.", "zero_of_the_shifts": "The blank only adds HfO₂ to HfO₂, which should shift nothing, yet its vacuum step lies 0.26 ± 0.05 V from that of the stack with no layer, for an unknown cause. So the zero of these shifts is unsure by about that much, and those from the blank were mostly more negative than the measured ones.", "threshold_shift_of_all_cells_V": {"mean": -0.396, "standard_error": 0.062, "cells": 128, "mean_from_the_stack_with_no_layer": -0.131}, "r2SCAN": {"vacuum_step_hafnia_less_silica_eV": -3.238, "slab_gap_eV": 2.863, "highest_filled_state_shares": {"Si": 0.03, "O": 0.95, "Hf": 0.0, "Dy": 0.01, "Sm": 0.0}, "lowest_empty_state_shares": {"Si": 0.0, "O": 0.43, "Hf": 0.57, "Dy": 0.0, "Sm": 0.0}, "threshold_shift_V": 0.837, "largest_force_left_eV_per_angstrom": 0.07, "dopants": {"Dy": {"effective_coordination_number": 4.8, "oxygen_bond_angstrom": 2.249, "share_of_its_oxygens_on_Si": 0.52, "share_of_its_oxygens_on_Hf": 0.48}, "Sm": {"effective_coordination_number": 6.34, "oxygen_bond_angstrom": 2.389, "share_of_its_oxygens_on_Si": 0.43, "share_of_its_oxygens_on_Hf": 0.57}}, "Si_O_Si_bridges": 41, "oxygens_on_one_Si": 14, "O_O_bonds": 0}, "structure_from_the_learned_potentials": {"cell_angstrom": [10.5, 10.5, 29.0], "elements": "Si O O O O O Si Si Si O O Si O O O O Si O Si O O Si Si O O O Si O O Si O O Si Si O Si O Si O O Si Si Si O O O O O Si O O O O O O O O O Si O O O Si O Si O Si O O O Si O Hf Hf Hf O O O O O O O O O O O O Hf Hf Hf O O Hf Hf Hf O Hf Hf O Hf Hf O O O O O Hf O O O Hf Hf O Hf O O O Hf O Hf O O O O O O O O Hf O O O O O O Hf Hf Hf O Hf O O O O Dy O O O O O Sm O Sm Dy O Dy Dy O O Dy O Dy O O", "tags": "11100010111010010101100000010100011110001100100101010010101101101001010122221122211221111112112221212121112211112111221221111222221221212221112211111111111111111111", "positions_angstrom": [[1.094, 7.964, 11.35], [8.964, 5.13, 9.771], [3.916, 0.179, 9.321], [1.648, 9.165, 5.533], [3.771, 7.743, 5.155], [7.476, 1.032, 5.796], [5.887, 0.21, 14.499], [8.667, 5.42, 8.209], [8.275, 6.948, 14.18], [7.217, 10.308, 15.343], [9.115, 5.599, 13.685], [5.131, 8.196, 5.942], [9.337, 10.293, 12.404], [7.151, 5.95, 8.089], [3.136, 3.356, 7.098], [7.409, 9.354, 10.964], [9.757, 3.975, 6.187], [1.293, 4.462, 12.105], [4.71, 3.02, 7.07], [6.338, 0.341, 12.962], [1.824, 4.29, 9.336], [0.182, 9.459, 6.149], [2.316, 7.725, 5.852], [6.136, 0.165, 7.818], [9.752, 8.157, 5.812], [8.655, 4.036, 7.376], [6.038, 0.501, 6.259], [2.077, 9.235, 10.886], [9.465, 2.635, 5.382], [2.1, 5.009, 10.804], [4.958, 1.707, 6.132], [1.26, 6.576, 5.432], [10.224, 6.617, 5.997], [3.604, 9.386, 10.32], [6.969, 3.625, 14.582], [4.891, 4.8, 12.16], [10.228, 2.537, 15.262], [5.891, 5.716, 7.1], [1.317, 1.88, 8.4], [0.708, 3.971, 6.904], [5.306, 1.072, 8.991], [5.399, 3.308, 14.551], [0.189, 0.71, 8.559], [9.818, 6.382, 7.568], [4.595, 9.802, 14.921], [0.458, 9.828, 7.725], [9.933, 0.17, 5.433], [6.415, 4.711, 11.647], [9.016, 1.282, 6.15], [3.708, 4.8, 11.018], [6.062, 6.858, 5.926], [10.414, 0.604, 10.155], [9.345, 1.273, 7.77], [4.539, 5.926, 7.992], [3.832, 7.882, 9.756], [2.402, 7.455, 7.462], [10.014, 8.237, 10.946], [9.585, 5.311, 5.259], [10.3, 0.965, 11.772], [4.654, 3.408, 13.101], [4.741, 8.423, 7.513], [4.717, 9.561, 11.496], [8.767, 8.915, 11.77], [5.104, 2.772, 8.615], [6.178, 10.297, 11.45], [5.697, 9.625, 5.436], [1.774, 3.389, 7.969], [1.615, 6.586, 10.676], [5.662, 4.224, 6.501], [6.892, 6.786, 14.954], [3.788, 7.325, 8.268], [6.125, 1.035, 10.39], [4.462, 4.55, 23.405], [7.962, 9.803, 23.423], [6.212, 1.886, 22.308], [7.962, 0.771, 22.031], [2.96, 7.251, 20.187], [0.056, 10.146, 15.341], [6.213, 8.508, 23.792], [4.463, 3.297, 21.82], [7.965, 8.552, 21.838], [8.009, 6.053, 18.874], [2.17, 9.781, 19.603], [6.21, 5.698, 23.838], [6.208, 0.452, 23.844], [4.683, 0.589, 18.996], [9.022, 9.886, 19.835], [2.873, 4.336, 16.881], [4.421, 6.161, 19.32], [7.785, 4.222, 19.737], [6.02, 7.392, 20.189], [4.462, 0.77, 22.023], [10.136, 6.129, 18.247], [1.268, 3.481, 19.661], [4.461, 9.804, 23.42], [0.961, 0.771, 22.024], [0.962, 4.552, 23.41], [8.387, 1.214, 19.145], [4.464, 8.55, 21.836], [8.791, 9.486, 16.169], [7.96, 4.55, 23.408], [1.518, 5.74, 17.783], [2.712, 0.454, 23.841], [9.649, 5.49, 16.486], [2.175, 10.152, 16.888], [3.108, 4.446, 19.436], [2.713, 7.14, 22.317], [9.708, 3.258, 23.784], [1.323, 2.832, 17.77], [1.848, 4.562, 15.176], [4.538, 2.691, 19.547], [0.355, 9.097, 19.879], [9.715, 8.511, 23.794], [7.849, 7.982, 19.555], [5.773, 4.55, 19.61], [9.321, 0.676, 17.425], [7.962, 6.026, 22.025], [9.711, 1.889, 22.312], [4.03, 6.035, 17.356], [9.713, 7.141, 22.318], [2.714, 5.699, 23.838], [0.244, 8.172, 18.089], [9.809, 2.029, 20.146], [9.751, 7.36, 20.229], [2.684, 2.059, 20.249], [2.713, 3.259, 23.776], [0.957, 3.298, 21.826], [9.713, 0.454, 23.845], [2.712, 1.887, 22.306], [7.961, 3.298, 21.823], [4.085, 2.776, 17.615], [9.712, 5.699, 23.838], [0.963, 6.023, 22.024], [4.396, 8.385, 18.29], [0.962, 8.549, 21.836], [0.709, 1.246, 16.459], [0.962, 9.805, 23.419], [6.212, 7.141, 22.316], [6.21, 3.256, 23.777], [4.052, 9.408, 19.879], [4.576, 4.324, 15.54], [6.579, 2.053, 20.103], [4.463, 6.023, 22.02], [2.712, 8.511, 23.79], [4.767, 6.623, 15.08], [9.735, 2.461, 12.076], [2.44, 7.639, 15.33], [7.811, 8.72, 17.769], [8.052, 3.091, 18.139], [5.334, 1.696, 15.067], [0.711, 6.34, 14.581], [1.197, 0.843, 12.648], [4.006, 0.722, 16.757], [8.522, 4.405, 11.689], [2.298, 1.525, 15.19], [1.955, 9.735, 14.276], [1.258, 2.879, 13.626], [10.037, 4.601, 19.605], [4.575, 6.062, 13.129], [2.389, 7.96, 17.446], [1.163, 7.952, 12.984], [8.582, 3.733, 15.946], [9.335, 7.784, 15.153], [8.162, 7.88, 12.85]]}, "structure_after_r2SCAN": {"cell_angstrom": [10.5, 10.5, 29.0], "elements": "Si O O O O O Si Si Si O O Si O O O O Si O Si O O Si Si O O O Si O O Si O O Si Si O Si O Si O O Si Si Si O O O O O Si O O O O O O O O O Si O O O Si O Si O Si O O O Si O Hf Hf Hf O O O O O O O O O O O O Hf Hf Hf O O Hf Hf Hf O Hf Hf O Hf Hf O O O O O Hf O O O Hf Hf O Hf O O O Hf O Hf O O O O O O O O Hf O O O O O O Hf Hf Hf O Hf O O O O Dy O O O O O Sm O Sm Dy O Dy Dy O O Dy O Dy O O", "tags": "11100010111010010101100000010100011110001100100101010010101101101001010122221122211221111112112221212121112211112111221221111222221221212221112211111111111111111111", "positions_angstrom": [[1.178, 8.06, 11.082], [9.001, 5.117, 9.763], [3.96, 0.243, 9.255], [1.648, 9.165, 5.533], [3.771, 7.743, 5.155], [7.476, 1.032, 5.796], [6.168, 0.24, 14.227], [8.667, 5.42, 8.209], [8.493, 6.919, 13.943], [7.488, 10.382, 15.098], [9.245, 5.515, 13.485], [5.131, 8.196, 5.942], [9.401, 10.25, 12.332], [7.151, 5.95, 8.089], [3.136, 3.356, 7.098], [7.508, 9.338, 10.742], [9.757, 3.975, 6.187], [1.412, 4.74, 12.11], [4.71, 3.02, 7.07], [6.628, 0.375, 12.714], [1.758, 4.269, 9.337], [0.182, 9.459, 6.149], [2.316, 7.725, 5.852], [6.136, 0.165, 7.818], [9.752, 8.157, 5.812], [8.655, 4.036, 7.376], [6.038, 0.501, 6.259], [2.133, 9.333, 10.63], [9.465, 2.635, 5.382], [2.125, 5.119, 10.677], [4.958, 1.707, 6.132], [1.26, 6.576, 5.432], [10.224, 6.617, 5.997], [3.699, 9.432, 10.205], [7.255, 3.549, 13.954], [4.948, 4.803, 11.894], [10.548, 2.619, 14.929], [5.891, 5.716, 7.1], [1.317, 1.88, 8.4], [0.708, 3.971, 6.904], [5.341, 1.114, 8.938], [5.678, 3.294, 14.176], [0.189, 0.71, 8.559], [9.818, 6.382, 7.568], [4.914, 9.771, 14.592], [0.458, 9.828, 7.725], [9.933, 0.17, 5.433], [6.424, 4.674, 11.315], [9.016, 1.282, 6.15], [3.718, 4.841, 10.823], [6.062, 6.858, 5.926], [10.387, 0.558, 10.121], [9.345, 1.273, 7.77], [4.539, 5.926, 7.992], [3.939, 7.893, 9.752], [2.402, 7.455, 7.462], [10.099, 8.292, 10.721], [9.585, 5.311, 5.259], [10.38, 0.923, 11.713], [4.723, 3.407, 12.847], [4.741, 8.423, 7.513], [4.815, 9.62, 11.393], [8.853, 8.914, 11.569], [5.104, 2.772, 8.615], [6.306, 10.296, 11.256], [5.697, 9.625, 5.436], [1.774, 3.389, 7.969], [1.678, 6.671, 10.411], [5.662, 4.224, 6.501], [7.161, 6.691, 14.777], [3.788, 7.325, 8.268], [6.227, 1.083, 10.284], [4.868, 4.608, 22.978], [8.368, 9.86, 22.996], [6.617, 1.943, 21.881], [8.368, 0.828, 21.604], [3.423, 7.313, 19.708], [0.322, 10.204, 14.921], [6.619, 8.566, 23.365], [4.869, 3.355, 21.393], [8.371, 8.609, 21.411], [8.407, 6.082, 18.449], [2.606, 9.794, 19.188], [6.615, 5.755, 23.411], [6.614, 0.509, 23.417], [5.132, 0.633, 18.768], [9.483, 9.913, 19.455], [3.295, 4.265, 16.525], [4.838, 6.05, 18.981], [8.253, 4.172, 19.297], [6.357, 7.512, 19.716], [4.868, 0.827, 21.596], [10.494, 6.099, 17.857], [1.684, 3.621, 19.206], [4.867, 9.862, 22.993], [1.367, 0.829, 21.597], [1.367, 4.609, 22.984], [8.764, 1.201, 18.72], [4.87, 8.607, 21.41], [9.12, 9.535, 15.76], [8.366, 4.607, 22.982], [1.865, 5.431, 17.707], [3.117, 0.512, 23.414], [10.117, 5.462, 16.084], [2.378, 10.08, 16.452], [3.615, 4.449, 19.167], [3.119, 7.198, 21.89], [10.114, 3.316, 23.357], [1.771, 2.757, 17.418], [2.282, 4.47, 14.883], [4.964, 2.701, 19.181], [0.782, 9.101, 19.43], [10.12, 8.568, 23.367], [8.248, 8.001, 19.141], [6.237, 4.562, 19.226], [9.727, 0.654, 17.055], [8.368, 6.083, 21.598], [10.117, 1.946, 21.885], [4.343, 6.081, 17.052], [10.119, 7.199, 21.892], [3.119, 5.756, 23.411], [0.641, 8.093, 17.682], [10.125, 2.086, 19.729], [10.163, 7.381, 19.829], [3.063, 2.13, 19.841], [3.119, 3.316, 23.349], [1.363, 3.356, 21.399], [10.119, 0.511, 23.418], [3.118, 1.945, 21.88], [8.367, 3.356, 21.396], [4.506, 2.753, 17.273], [10.117, 5.756, 23.411], [1.369, 6.08, 21.597], [4.709, 8.772, 17.603], [1.368, 8.606, 21.41], [1.029, 1.269, 16.085], [1.368, 9.862, 22.992], [6.618, 7.198, 21.89], [6.616, 3.314, 23.35], [4.502, 9.379, 19.418], [5.038, 4.354, 15.252], [7.027, 2.098, 19.69], [4.869, 6.081, 21.593], [3.118, 8.568, 23.364], [5.03, 6.678, 14.793], [9.923, 2.454, 12.003], [2.769, 7.574, 14.985], [8.161, 8.84, 17.432], [8.453, 3.098, 17.653], [5.606, 1.72, 14.767], [1.056, 6.21, 14.076], [1.347, 0.786, 12.438], [4.345, 0.55, 16.524], [8.48, 4.273, 11.608], [2.6, 1.497, 14.819], [2.251, 9.73, 13.973], [1.571, 2.836, 13.307], [10.356, 4.606, 19.269], [4.718, 6.067, 12.876], [2.765, 7.935, 17.072], [1.341, 8.038, 12.699], [8.862, 3.84, 15.423], [9.574, 7.786, 14.834], [8.273, 7.808, 12.602]]}, "notes_on_the_results": {"known_limit": "Where our DFT code holds a lanthanide's 4f shell in the core, it uses pslibrary's PAW files with an added f projector. That projector was set by agreement with VASP, so a repeat in VASP isn't wholly independent. "}, "run_times": ["melt and quench of 2 cells with the learned potential PET-MAD, 64 runs (164 atoms): 2,102 to 5,793 s each on 4 vCPUs (AMD EPYC, Intel Xeon).", "r²SCAN relaxation in our DFT code, 128 runs (164 atoms): 162 to 1,256 s each on 16 vCPUs (AMD EPYC, Intel Xeon).", "HSE06 single point in our DFT code, 4 runs (164 atoms): 432 to 1,277 s each on 16 vCPUs (AMD EPYC, Intel Xeon)."]}